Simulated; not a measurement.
{"formula": "Mg7Al13", "space_group": "P-3m1", "property": "optical response and colour of a metal", "method": {"name": "r²SCAN", "program": "dft", "known_error": "In our tests on 21 metals, its reflectance near 633 nm missed the measured one by 4 percentage points in the median, but by 19 to 28 in copper, TiN and AuAl₂, and in an earlier test by 38 in VN."}, "notes": ["The spectrum is that of independent particles, without local fields or spin–orbit coupling. The free electrons' damping isn't calculated, but taken as 0.1 eV. The transitions between bands are smeared by 0.1 eV, and their lifetimes, which would smooth peaks and dips, are left out.", "A reflectance is a flat surface's at normal incidence, and the colour is that of its mirror reflection in daylight. They and ε are means over polarisations. The film is free-standing and has that mean ε, and the sunlight is AM1.5G. The sphere is far smaller than the wavelength, and a value for a range is a mean over photon energy.", "The lowest plasmon is taken as the first energy at which ε₁ rises through zero with an ε₂ under 2, or under 5 if that zero is sharp. The strongest peak of energy loss can lie far higher. Over 8 eV ε₁ often grazes zero, so the plasmon can be many eV wide, and another zero could have counted. Its energy hasn't been tested against measurement."], "values": {"unscreened_plasma_energy_of_free_electrons_eV": 5.46, "least_unscreened_plasma_energy_over_polarisations_eV": 4.8, "polarisation_of_plasmon_and_onset": "across c", "lowest_plasmon_eV": 13.95, "interband_onset_eV": null, "reflectance_percent": {"450 nm": 85, "550 nm": 85, "633 nm": 85, "650 nm": 85}, "permittivity_at_633_nm": {"ε1": -40, "ε2": 26}, "interband_ε2": {"0.5 eV": 194, "0.75 eV": 152, "1 eV": 101, "1.25 eV": 69, "1.5 eV": 48, "2 eV": 24, "3 eV": 7.7, "5 eV": 1.7}, "plasmonic_quality_−ε1/ε2_at_633_nm": 1.6, "colour_CIELAB": {"L*": 94, "a*": 0, "b*": 0, "C*": 0}, "sunlight_absorbed_by_an_opaque_piece_percent": 15, "daylight_through_a_10_nm_film_percent": 12, "width_of_hyperbolic_range_eV": 0.0, "absorption_of_a_small_sphere_in_water_um2_per_um3": {"400 to 700 nm": 5.0, "700 to 1350 nm": 1.4}, "mean_interband_ε2_from_800_to_2500_nm": 107}, "structure": {"cell": {"a": 5.357, "c": 15.173}, "sites": [["Mg", "1a", 0, 0, 0], ["Mg", "2c", 0, 0, 0.3933], ["Mg", "2d", "1/3", "2/3", 0.1177], ["Mg", "2d", "1/3", "2/3", 0.3221], ["Al", "2d", "1/3", "2/3", 0.6481], ["Al", "2d", "1/3", "2/3", 0.9375], ["Al", "3f", 0.5, 0, 0.5], ["Al", "6i", 0.1635, 0.8365, 0.7919]], "relaxed_in": "r²SCAN", "starting_structure": "a guess, made by putting other elements into another crystal's structure, and relaxing or resizing it with learned potentials"}, "ground_state": {"method": "r²SCAN", "program": "dft", "energy_above_hull_meV_per_atom": 35, "magnetic_order": "none"}, "notes_on_the_results": {"notes": ["The free electrons' plasma energy is 5.46 eV (5.8 across c and 4.8 along c). The plasmon is given for light polarised across c, where the crystal conducts best. With the transitions between bands, the lowest plasmon lies at 13.95 eV, where that polarisation's ε₁ rises through zero and ε₂, with the free electrons' part, is 0.05.", "For light polarised across c, the ε₂ of the transitions between bands is already over 1 at 0.3 eV, the lowest energy that is looked at, so no onset is given. A clear window, in which it stays under 1 just above the plasmon, is looked for only where the plasmon lies under 5 eV.", "The absorption of a small sphere of it in water has no strong, clear peak between 0.5 and 5 eV, but rises to 65 μm² per μm³ by 5 eV. The sphere's plasmon needs ε₁ near −3.5 and a small ε₂."]}, "run_times": {"this_property": ["r²SCAN single point with independent-particle optics (20 atoms, 192 k-points, 168 bands, k·p interpolation between the k-points): 37 s on 16 vCPUs (AMD EPYC)."]}}